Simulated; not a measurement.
{"formula": "PbBiVO5", "space_group": "C2/m", "property": "surface energy and band edges", "of": {"face": "(1 1 0)", "termination": "Bi, with O at 0.52 Å beneath it as cut"}, "method": {"name": "r²SCAN on a slab, with HSE06 for the band edges that are marked so", "program": "dft", "known_error": "In our tests on ten faces, ionisation energies were on average 0.4 eV off in HSE06 and 0.8 in r²SCAN, and up to 1.1 and 1.7 too low (MgO), and seven faces' affinities 0.3 and 0.4 eV off on average, and up to 0.9 and 1.2; the surface energy is untested."}, "notes": ["The cut parts a slightly buckled plane of atoms, and a face that ends in the whole plane can have very different values.", "The slab is bare and stoichiometric. A learned potential (PET-OMat) chose its cut and starting positions, from which r²SCAN relaxed it, with its middle held. A reconstruction may have been missed.", "The remaining notes are on the crystal's structure and ground state.", "A real form can lie above another if it is made at high pressure or temperature. DFT can also misrank two forms, as r²SCAN puts rutile above anatase, and hcp Co above bcc.", "With spin–orbit coupling a gap in r²SCAN is usually too narrow, so it needn't be nearer the real one than the gap without."], "caution": "The crystal's structure or ground state is in some doubt; see the notes after the results.", "structure": {"cell": {"a": 13.316, "b": 5.561, "c": 7.119, "beta": 112.45}, "sites": [["Pb", "4i", 0.1586, 0, 0.1203], ["Bi", "4i", 0.4877, 0, 0.7473], ["V", "4i", 0.1638, 0, 0.6534], ["O", "4g", 0, 0.2645, 0], ["O", "4i", 0.092, 0, 0.3977], ["O", "4i", 0.3003, 0, 0.7069], ["O", "8j", 0.1367, 0.2484, 0.7708]], "relaxed_in": "r²SCAN", "starting_structure": "a calculated one from the Materials Project", "slab": {"atoms": 64, "thickness_A": 20.3, "surface_cell": {"a": 7.12, "b": 7.22, "gamma": 69.4}}}, "values": {"surface_energy_J_per_m2": 0.32, "ionisation_energy_eV": 5.39, "electron_affinity_eV": 2.57, "ionisation_energy_hse06_eV": 5.86, "electron_affinity_hse06_eV": 2.16, "gap_at_face_eV": 2.82, "tensile_surface_stress_averaged_over_directions_N_per_m": -0.6, "outer_atoms_move_out_from_slab_middle_A": {"Bi": -0.53}}, "ground_state": {"method": "r²SCAN", "program": "dft", "energy_above_hull_meV_per_atom": 9, "magnetic_order": "none"}, "notes_on_the_results": {"notes": ["The cut breaks 8.3 Bi–O (2.18 to 2.38 Å) bonds per nm², besides 8.3 Pb–O (2.89 to 3.00 Å) and 4.2 Bi–O (3.01 Å) contacts, for the two new faces together.", "The values leave out spin–orbit coupling, which takes the crystal's gap from 2.82 to 2.66 eV, and can move both band edges.", "The remaining notes are on the crystal's structure and ground state.", "The crystal lies 9 meV per atom above another structure of this formula, one from the Materials Project in space group P-1.", "Without spin–orbit coupling, a wide gap in r²SCAN of an oxide of Bi is typically within about 10% of the measured edge of absorption."]}, "run_times": {"this_property": ["The learned potential PET-OMat, first guess at the structure, which DFT may not use (16 atoms): 14 s on 4 vCPUs (AMD EPYC).", "The learned potential PET-OMat, screening and relaxations of candidate slabs, 3 runs (at most 128 atoms): from 97 s (1 face) to 10 min (13 faces) on 16 vCPUs (Intel Xeon), summing to 15 min.", "r²SCAN relaxation in a fixed cell, 8 runs (cell with vacuum): from 18 s (48 atoms, 9 k-points, 7 steps) to 2.3 min (64 atoms, 9 k-points, 9 steps) on 16 vCPUs, summing to 9.0 min.", "r²SCAN single point, 11 runs (cell with vacuum): from 10 s (48 atoms, 16 k-points) to 58 s (80 atoms, 9 k-points) on 16 vCPUs, summing to 4.5 min.", "r²SCAN single point, 4 runs: from 14 s (16 atoms, 54 k-points) to 43 s (32 atoms, 9 k-points, cell with vacuum) on 4 vCPUs (Intel Xeon), summing to 90 s.", "r²SCAN single point with band energies, 4 runs (cell with vacuum): from 71 s (64 atoms, 9 k-points, bands at 20 k-points) to 98 s (80 atoms, 9 k-points, bands at 20 k-points) on 16 vCPUs (Intel Xeon), summing to 5.7 min.", "r²SCAN single point with band energies, 2 runs (16 atoms, bands at 1 k-point): 11 s (36 k-points) and 13 s (48 k-points) on 4 vCPUs (Intel Xeon).", "HSE06 single point with band energies (16 atoms, 48 k-points, bands at 1 k-point): 42 s on 16 vCPUs (Intel Xeon).", "HSE06 single point, 4 runs (cell with vacuum): from 35 s to 87 s (both of those: 48 atoms, 4 k-points) on 16 vCPUs, summing to 3.6 min.", "Together these used 10 vCPU-hours.", "These runs were for 4 cuts of its faces together."]}}